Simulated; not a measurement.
{"formula": "Ba4Sn3O10", "space_group": "I4/mmm", "property": "point defect", "of": {"defect": "N on O's site", "site": ["O", "4c", 0, 0.5, 0]}, "method": {"name": "HSE06 supercell at one k-point, with the atoms held where r²SCAN left them after a search in PBEsol, and corrected for its size", "program": "VASP 6.6.1, with our DFT code for the band gap and the permittivities, and pydefect 0.10.1 for the correction", "known_error": "Only two deep acceptors' levels were checked, which were 0.06 and 0.13 eV deeper than measured."}, "notes": ["VASP then ran HSE06 on three of the defect's structures and on the perfect cell, with the atoms held. Those are the states that were stable in r²SCAN or might become so, and the hybrid hasn't tested any other charge. The valence-band top is the perfect cell's highest level, moved by r²SCAN's step from its k-point to the true top, and the gap of 3.1 eV is HSE06's by our DFT code. These values leave out spin–orbit coupling, which hardly changes the ground state's gap.", "Each charge's spin was chosen at a k-point that splits degenerate levels, and in PBEsol unless another came close there, so a higher one may be the true one. Only the nearest neighbours are listed, so longer bonds may be left out.", "The remaining notes are on the crystal's structure and ground state.", "The gap of an oxide of Zn, Cd, In or tetravalent Sn in r²SCAN is often half the real one."], "caution": "Some of these results are doubtful; see the notes after them.", "values": {"host_band_gap_eV": 3.13, "stable_charges": [1, 0, -1], "transition_levels": [{"charges": "+1/0", "above_valence_band_eV": 1.2, "below_conduction_band_eV": 1.93}, {"charges": "0/-1", "above_valence_band_eV": 2.21, "below_conduction_band_eV": 0.91}]}, "structure": {"cell": {"a": 4.143, "c": 29.83}, "sites": [["Ba", "4e", 0, 0, 0.2969], ["Ba", "4e", 0, 0, 0.4313], ["Sn", "2a", 0, 0, 0], ["Sn", "4e", 0, 0, 0.1387], ["O", "4c", 0, 0.5, 0], ["O", "4e", 0, 0, 0.0692], ["O", "4e", 0, 0, 0.2078], ["O", "8g", 0, 0.5, 0.1379]], "relaxed_in": "r²SCAN", "starting_structure": "a calculated one from the Alexandria database"}, "ground_state": {"method": "r²SCAN", "program": "our DFT code", "energy_above_hull_meV_per_atom": 0, "magnetic_order": "none"}, "notes_on_the_results": {"notes": ["Charges from +1 to −1 were calculated, in a supercell of 85 atoms whose images lie 9.3 Å apart. There, at one mean-value k-point, away from Γ, VASP relaxed ten defect structures with PBEsol, and then, with r²SCAN, the best at each charge that the defect held. A relaxation stops, often at its first step in the second functional, once it is predicted to gain under 4 meV more in the first or 8 meV in the second, and that gain is counted. One that runs out of steps may have up to 50 meV left. The size correction (after Kumagai and Oba) uses a static permittivity of 14.9 to 18.6 by axis. Of three sites it is on the one that is lowest at a charge of −1, by 0.06 and 0.31 eV in PBEsol. Its other charges were started only there, and on another site its levels may differ. Of the four sites that O has, only three were calculated.", "As the Fermi level rises through the gap, the defect's charge goes from +1 to 0, then −1. (+1/0) lies 1.20 eV above the valence-band top and 1.93 eV below the conduction-band bottom. (0/−1) lies 2.21 eV above the valence-band top and 0.91 eV below the conduction-band bottom.", "Counting from the valence-band top, the study from r²SCAN's energies, in the same gap, has (+1/0) at 1.32 eV; (0/−1) at 2.31 eV.", "At a charge of −1, it has 2 Sn at 2.02 Å and 4 Ba at 2.88 Å, where O had 2 Sn at 2.07 Å and 4 Ba at 2.91 Å. At a charge of 0, with one unpaired electron and 79% of the atoms' spin on one N, it has 2 Sn at 2.10 Å and 4 Ba at 2.94 Å, where O had 2 Sn at 2.07 Å and 4 Ba at 2.91 Å. At a charge of +1, with two unpaired electrons and 77% of the atoms' spin on one N, it has 2 Sn at 2.18 Å and 4 Ba at 2.99 Å, where O had 2 Sn at 2.07 Å and 4 Ba at 2.91 Å.", "HSE06 often makes so wide a gap too narrow, by a few tenths of an eV or, in the widest, by over 2 eV, so levels may lie further from one edge or both than is given, and one just inside the true gap may be missed."]}, "run_times": {"this_property": ["Our DFT code, r²SCAN single point (17 atoms, 49 k-points): 8 s on 4 vCPUs (AMD EPYC).", "Our DFT code, HSE06 single point with band energies (17 atoms, 49 k-points, bands at 2 k-points): 71 s on 16 vCPUs (AMD EPYC).", "Our DFT code, r²SCAN single point with band energies (17 atoms, 81 k-points, bands at 4 k-points): 13 s on 4 vCPUs (AMD EPYC).", "Our DFT code, r²SCAN DFPT Γ-point phonons, permittivity and Born charges with their ground state (17 atoms, 81 k-points, further k-points of its own for the field's response): 46 s on 16 vCPUs (AMD EPYC).", "pydefect, finite-size charge corrections, 12 runs: 2 to 3 s each on 4 vCPUs (AMD EPYC), summing to 29 s.", "Its runs, timed or not, include those on the perfect crystal, and the semilocal search for the defect's structures."]}}